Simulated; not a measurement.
{"formula": "BaSr2Au4", "space_group": "Immm", "property": "relaxed structure and formation energy", "method": {"name": "r²SCAN", "program": "our DFT code", "known_error": "On alloys and other crystals with few anions or none in our tests, it missed measured formation enthalpies by 0.05 eV per atom and volumes by 1.5% on average. Its competing phases and elements may have used one too. Put on one zero, their energies agreed within 0.13 meV per atom in nine of ten, but about one magnetic run in fifty ended in another state."}, "notes": ["A learned potential took the relaxation's first steps, and DFT finished it. No distortion of lower symmetry was looked for, except any that an order of spins or orbitals brings, so the crystal may be unstable against one.", "The values with spin–orbit coupling rest on a further run, with no atom moved. All the others leave it out. In our tests on six compounds, our DFT code and VASP differed by 0.01 eV per atom on average in the coupling's effect on the formation energy.", "The hull is built from a list of measured and predicted phases of these elements, in the same method. Most of those were relaxed by a learned potential and then loosely by DFT, which in a few left the potential's cell as it was.", "In our tests the cohesive energies of 22 transition metals missed by 0.4 eV per atom on average, and a compound carries its elements' errors in proportion.", "The states at the Fermi level are averaged over about 0.1 eV.", "A label such as Au1 counts that element's sites, in the structure's order.", "The formation energy is relative to bcc Ba, fcc Sr (ferromagnetic in r²SCAN, unlike the real metal; the moments lower it by about 8 meV per atom) and fcc Au.", "Our list of phases has no other structure of this formula, so none was compared."], "structure": {"cell": {"a": 4.285, "b": 4.648, "c": 20.488}, "sites": [["Ba", "2a", 0, 0, 0], ["Sr", "4j", 0.5, 0, 0.3147], ["Au", "4i", 0, 0, 0.4308], ["Au", "4j", 0.5, 0, 0.1536]], "relaxed_in": "r²SCAN", "before_relaxation": {"source": "a guess, made by putting other elements into another crystal's structure, and relaxing or resizing it with learned potentials", "space_group": "Immm", "cell": {"a": 4.298, "b": 4.662, "c": 20.283}, "sites": [["Ba", "2a", 0, 0, 0], ["Sr", "4j", 0.5, 0, 0.3145], ["Au", "4i", 0, 0, 0.4313], ["Au", "4j", 0.5, 0, 0.1522]]}}, "values": {"formation_energy_eV_per_atom": -0.828, "energy_above_hull_meV_per_atom": 0, "cohesive_energy_eV_per_atom": 3.59, "band_gap_eV": 0.0, "states_at_fermi_level_per_eV_per_atom": 0.43, "unenhanced_sommerfeld_coefficient_mJ_per_K2_per_mol_of_atoms": 1.01, "density_g_per_cm3": 8.96, "volume_Å3_per_atom": 29.14, "magnetic_order": "none", "formation_energy_with_spin_orbit_eV_per_atom": -0.815, "band_gap_with_spin_orbit_eV": 0.0, "states_at_fermi_level_with_spin_orbit_per_eV_per_atom": 0.43, "dimensions_of_bonding": 3, "is_polar": false, "nearest_neighbours_Å": {"Au–Au": 2.83, "Sr–Au": 3.2, "Ba–Au": 3.46}, "neighbours": {"Ba": "12 Au (8 at 3.46 and 4 at 3.81 Å)", "Sr": "7 Au (2 at 3.20, 4 at 3.23 and 1 at 3.30 Å)", "Au1": "3 Au (1 at 2.83 and 2 at 2.90 Å), 2 Sr at 3.20 Å and 4 Ba at 3.46 Å", "Au2": "2 Au at 2.90 Å (107° apart), 5 Sr (4 at 3.23 and 1 at 3.30 Å) and 2 Ba at 3.81 Å"}, "lowest_mixture_of_other_formulas": [{"formula": "BaSrAu3", "space_group": "Cmcm", "share_of_atoms": 0.714, "formation_energy_eV_per_atom": -0.818, "structure_is_from": "Alexandria"}, {"formula": "SrAu", "space_group": "P2_1/m", "share_of_atoms": 0.286, "formation_energy_eV_per_atom": -0.822, "structure_is_from": "the Materials Project"}], "energy_above_that_mixture_meV_per_atom": -9}, "notes_on_the_results": {"notes": ["The relaxed crystal is itself among the listed phases, one built by analogy with a form of BaSr₂Ag₄.", "No lower state came from starting with parallel spins."]}, "run_times": {"relaxation_and_ground_state": ["The learned potential PET-MAD, first guess at the structure, which DFT may not use (7 atoms): 18 s on 4 vCPUs (Intel Xeon).", "Our DFT code, r²SCAN single point, 5 runs (7 atoms): from 12 s (48 k-points, spin-polarised) to 23 s (432 k-points) on 4 vCPUs (AMD EPYC), summing to 83 s.", "Our DFT code, r²SCAN relaxation, 2 runs (7 atoms): 11 s (200 k-points, 5 steps) and 17 s (432 k-points, 4 steps) on 16 vCPUs (AMD EPYC).", "Our DFT code, r²SCAN single point with band energies (7 atoms, 243 k-points, bands at 220 k-points): 10 s on 16 vCPUs (AMD EPYC).", "Our DFT code, r²SCAN single point with density of states (7 atoms, 147 k-points, 1,176-point k-mesh for the density of states): 13 s on 16 vCPUs (AMD EPYC).", "Our DFT code, r²SCAN+SOC single point with density of states (7 atoms, 147 k-points, 1,176-point k-mesh for the density of states): 37 s on 16 vCPUs (AMD EPYC).", "Together these used 30 vCPU-minutes."]}}